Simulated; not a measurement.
{"formula": "CrNb3(PO4)6", "space_group": "R3", "property": "magnetic ground state among collinear orders", "method": {"name": "r²SCAN+U (U = 1 eV on Cr)", "program": "dft", "known_error": "On oxides and halides with a U in our tests, it told rightly whether a magnet has a net moment or is an antiferromagnet in 158 of 184, missed measured ordered moments by 0.3 μB on average, and gave an order to 10 of 11 that really have none. Its competing phases and elements may have used one too. Put on one zero, their energies agreed within 0.13 meV per atom in nine of ten, but about one magnetic run in fifty ended in another state."}, "notes": ["The moments are spins alone, and a site's is that within a sphere whose radius is about 0.4 of its atom's shortest bond.", "In our tests on oxides, the gap in r²SCAN with a U missed measured ones by 0.5 eV on average, and was about as often too wide as too narrow."], "caution": "Some of these results are doubtful; see the notes after them.", "structure": {"cell": {"a": 8.615, "c": 22.204}, "sites": [["Cr", "3a", 0, 0, 0.0013], ["Nb", "3a", 0, 0, 0.2176], ["Nb", "3a", 0, 0, 0.4991], ["Nb", "3a", 0, 0, 0.715], ["P", "9b", 0.0042, 0.2789, 0.1051], ["P", "9b", 0.0084, 0.7183, 0.6083], ["O", "9b", 0.0159, 0.824, 0.5513], ["O", "9b", 0.048, 0.2106, 0.7622], ["O", "9b", 0.013, 0.8199, 0.2661], ["O", "9b", 0.0558, 0.2088, 0.0518], ["O", "9b", 0.1535, 0.4739, 0.1165], ["O", "9b", 0.1609, 0.4731, 0.83], ["O", "9b", 0.1736, 0.709, 0.3286], ["O", "9b", 0.1812, 0.7209, 0.6161]], "relaxed_in": "r²SCAN+U (U = 1 eV on Cr)", "starting_structure": "a calculated one from the Materials Project"}, "values": {"magnetic_order": "ferromagnetic", "kind_of_order_is_decided_in_this_method": false, "net_moment_μB_per_formula_unit": 3.0, "magnetisation_T": 0.073, "site_moments_μB": {"Cr": 2.43}}, "ground_state": {"method": "r²SCAN+U", "program": "dft", "energy_above_hull_meV_per_atom": 0}, "notes_on_the_results": {"notes": ["The magnetic order is undecided, since the lowest states are too close to rank with confidence. One of them has opposed spins and no net moment, and the values are for another. The spins lie 8.6 Å or more apart and hardly couple, so they would be paramagnetic at all but the lowest temperatures.", "This is the lowest state found from five collinear starts. With the full k-points, and relaxed only where that promised a gain, the best other state, in which the share of Cr–Cr pairs that are opposed is none at 8.62 Å and all at 8.92 Å, lies within 0.1 meV per Cr of it."]}}